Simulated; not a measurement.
{"formula": "Cs2RbInP2", "space_group": "Ibam", "property": "point defect", "of": {"defect": "Cs on Rb's site"}, "method": {"name": "r²SCAN+rVV10 supercell at one k-point, searched from several starting structures in PBEsol, corrected for its size, and set against HSE06's band edges", "program": "VASP 6.6.1, with our DFT code for the band edges and the permittivity, and pydefect 0.10.1 for the correction", "known_error": "This sort of defect wasn't checked systematically, but donors' levels deeper than 0.1 eV were 0.4 eV from measured ones on average, and anion vacancies' 0.6 eV, and localised holes were up to 0.8 eV too deep; formation energies were 0.5 eV off for Schottky and Frenkel pairs, nearly all in halides, and a like calculation of neutral oxygen vacancies was 0.8 eV off."}, "notes": ["Charges from +2 to −2 were calculated, in a supercell of 48 atoms whose images lie 10.4 Å apart. There, at one mean-value k-point, away from Γ, VASP relaxed 17 defect structures with PBEsol, and then, with r²SCAN+rVV10, the best at each charge that the defect held. A relaxation stops, often at its first step in the second functional, once it is predicted to gain under 4 meV more in the first or 8 meV in the second, and that gain is counted. One that runs out of steps may have up to 50 meV left. The size correction (after Kumagai and Oba) uses a static permittivity of 9.5 to 14.1 by axis.", "The remaining notes are on the crystal's structure and ground state.", "The gap in r²SCAN+rVV10 is typically 20 to 30% too narrow, by our tests."], "caution": "Some of these results are doubtful; see the notes after them.", "structure": {"cell": {"a": 7.793, "b": 15.658, "c": 6.931}, "sites": [["Cs", "8j", 0.2345, 0.3218, 0], ["Rb", "4a", 0, 0, 0.25], ["In", "4b", 0.5, 0, 0.25], ["P", "8j", 0.1808, 0.5909, 0]], "relaxed_in": "r²SCAN+rVV10", "starting_structure": "a calculated one from the Alexandria database"}, "values": {"host_band_gap_eV": 1.55, "stable_charges": [1, 0], "transition_levels": [{"charges": "+1/0", "above_valence_band_eV": 0.07, "below_conduction_band_eV": 1.48, "kind": "hole localised at the defect"}], "formation_energy_with_fermi_level_at_valence_band_top_eV": {"+2": 0.96, "+1": -0.03, "0": 0.05}, "formation_energy_with_fermi_level_in_mid_gap_eV": 0.05, "growth_for_these_energies": {"favours_the_defect": "most", "chemical_potentials_from_elements_at_0_K_eV": {"Cs": -0.29, "Rb": -0.33}, "in_equilibrium_with": ["solid Cs₃InP₂ from the Materials Project"]}, "opposite_growth": {"chemical_potentials_from_elements_at_0_K_eV": {"Cs": -0.26, "Rb": -0.12}, "in_equilibrium_with": ["solid Rb₃InP₂ (structure by analogy)"], "adds_to_formation_energy_eV": 0.18}, "unpaired_electrons": {"+1": 1, "0": 0}}, "ground_state": {"method": "r²SCAN+rVV10", "program": "our DFT code", "energy_above_hull_meV_per_atom": 0, "magnetic_order": "none"}, "notes_on_the_results": {"notes": ["Aligned by the mean electrostatic potential, HSE06's valence-band top lies 0.30 eV below r²SCAN+rVV10's, and its conduction-band bottom 0.11 eV above r²SCAN+rVV10's, whose gap is 1.14 eV with the supercell's settings. Unless it is said below, a deep level stays put while those edges move, so its depth changes by that edge's shift.", "At the level (+1/0) the hole is localised on a pair of P that were 4.42 Å apart. Its energy is taken from the orbital that it empties, in the distorted cell with that orbital filled, since r²SCAN would spread it out, and moves with the valence-band top from r²SCAN to HSE06.", "At a charge of 0, it has 4 P at 3.39 Å, 2 Rb at 3.46 Å, 4 Cs at 3.89 Å and 2 In at 3.91 Å, where Rb had 4 P at 3.35 Å, 2 Rb at 3.47 Å, 4 Cs at 3.88 Å and 2 In at 3.90 Å. At a charge of +1 the defect has the localised hole. It is shared by two P, which close from 4.42 to 4.24 Å and hold 34% of its orbital each.", "These further numbers aren't settled. The distortion that traps the hole costs 0.35 eV, so that its light would peak at 1.14 eV.", "With the Fermi level less than 0.03 eV above the valence-band top its energy is below zero, so it would form until it had pushed the Fermi level back.", "The level (+1/0) lies so near the valence-band top that the charge +1 may not be stable. An electron that might trap itself beside it wasn't sought. Only the nearest neighbours are listed, so longer bonds may be left out."]}, "run_times": {"this_property": ["Our DFT code, r²SCAN single point, 2 runs (12 atoms): 11 s (24 k-points) and 16 s (96 k-points) on 4 vCPUs (Intel Xeon).", "Our DFT code, r²SCAN single point with band energies, 3 runs (12 atoms): from 14 s (48 k-points, bands at 4 k-points) to 22 s (24 k-points, bands at 30 k-points) on 4 vCPUs (Intel Xeon), summing to 52 s.", "Our DFT code, HSE06 single point with band energies (12 atoms, 32 k-points, bands at 2 k-points): 1.7 min on 16 vCPUs (AMD EPYC).", "Our DFT code, r²SCAN DFPT Γ-point phonons, permittivity and Born charges with their ground state (12 atoms, 48 k-points, further k-points of its own for the field's response): 43 s on 16 vCPUs (AMD EPYC).", "pydefect, finite-size charge corrections, 16 runs: 2 to 4 s each on 4 vCPUs, summing to 46 s.", "Its runs, timed or not, include those on the perfect crystal, and any on an element, but not those behind its hull of competing phases."]}}